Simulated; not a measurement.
{"formula": "Ta3Mn8Zn", "space_group": "P3m1", "property": "magnetic ground state among collinear orders", "method": {"name": "r²SCAN", "program": "dft", "known_error": "On metals of V to Ni other than oxides and halides in our tests, it told rightly whether a magnet has a net moment or is an antiferromagnet in 82 of 96, made strong magnets' net moments 14% too large on average, and gave moments to 13 of 22 that have no magnetic order. Its competing phases and elements may have used any of our builds. Put on one zero, their energies agreed within 0.13 meV per atom in nine of ten, but about one magnetic run in fifty ended in another state."}, "notes": ["The moments are spins alone, and a site's is that within a sphere whose radius is about 0.4 of its atom's shortest bond.", "A label such as Ta1 counts that element's sites, in the structure's order.", "The values with spin–orbit coupling rest on a further run, with no atom moved and the spins started along c. All the others leave it out.", "Plain r²SCAN's moments in the antiferromagnetic metals that we tested were about right where the measured ones are large, but 1 to 2 μB too high where those are about 2 μB or less. Plain r²SCAN also gives moments, small or large, to many metals that have no magnetic order."], "caution": "Some of these results are doubtful; see the notes after them.", "values": {"magnetic_order": "antiferromagnetic", "kind_of_order_is_decided_in_this_method": true, "net_moment_μB_per_formula_unit": 0.0, "site_moments_μB": {"Ta1": [0.16, -0.16], "Ta2": [0.04, -0.04], "Ta3": [0.21, -0.21], "Mn1": [2.59, -2.59], "Mn2": [2.7, -2.7], "Mn3": [2.73, -2.73, 2.64, -2.64], "Mn4": [2.69, -2.69, 2.63, -2.63]}, "with_spin_orbit": {"sizes_of_spin_moments_μB": {"Ta": {"from": 0.04, "to": 0.2}, "Mn": {"from": 2.58, "to": 2.73}}}, "without_it_on_the_same_k_points": {"sizes_of_spin_moments_μB": {"Ta": {"from": 0.04, "to": 0.21}, "Mn": {"from": 2.59, "to": 2.73}}}, "list_of_orders": [{"order": "the ground state's order (spins opposed in 2/3 of the Mn3–Mn3 pairs at 2.38 Å, all of the Mn1–Mn3 pairs at 2.46 Å, all of the Mn2–Mn4 pairs at 2.46 Å and all of the Mn2–Mn3 pairs at 2.47 Å)", "energy_meV_per_magnetic_atom": -85}, {"order": "spins opposed in 2/3 of the Mn3–Mn3 pairs at 2.38 Å, 2/3 of the Mn1–Mn3 pairs at 2.46 Å, 2/3 of the Mn2–Mn4 pairs at 2.46 Å and 1/3 of the Mn2–Mn3 pairs at 2.47 Å", "energy_meV_per_magnetic_atom": -35}, {"order": "spins opposed in 2/3 of the Mn3–Mn3 pairs at 2.38 Å, 2/3 of the Mn1–Mn3 pairs at 2.46 Å, 2/3 of the Mn2–Mn4 pairs at 2.46 Å and 2/3 of the Mn2–Mn3 pairs at 2.47 Å", "energy_meV_per_magnetic_atom": -32}, {"order": "spins opposed in none of the Mn3–Mn3 pairs at 2.38 Å, none of the Mn1–Mn3 pairs at 2.46 Å, all of the Mn2–Mn4 pairs at 2.46 Å and all of the Mn2–Mn3 pairs at 2.47 Å (0.9 to 2.8 μB on Mn)", "energy_meV_per_magnetic_atom": 0}]}, "structure": {"cell": {"a": 4.942, "c": 7.901}, "sites": [["Ta", "1a", 0, 0, 0], ["Ta", "1a", 0, 0, 0.3596], ["Ta", "1b", "1/3", "2/3", 0.5059], ["Mn", "1c", "2/3", "1/3", 0.4297], ["Mn", "1c", "2/3", "1/3", 0.929], ["Mn", "3d", 0.495, 0.505, 0.1804], ["Mn", "3d", 0.8388, 0.1612, 0.6818], ["Zn", "1b", "1/3", "2/3", 0.8702]], "relaxed_in": "r²SCAN", "starting_structure": "a calculated one, made by putting other elements into a structure from the Materials Project or the Crystallography Open Database and relaxing it with the learned potential PET-OMat"}, "ground_state": {"method": "r²SCAN", "program": "dft", "energy_above_hull_meV_per_atom": 72}, "notes_on_the_results": {"notes": ["By their coarse meshes of k-points, the list's energies can be several meV off.", "Spins are opposed in 2/3 of the Mn4–Mn4 pairs at 2.39 Å and in 2/3 of the Mn3–Mn3 pairs at 2.40 Å.", "This is the lowest state found from 68 collinear starts. The list's distances and energies, per Mn, are from rougher runs with fewer k-points, on one structure close to the final one. With the two compared states relaxed and with the full k-points, this state lies 90 meV per Mn below the state that parallel spins led to. Some spins of a parallel start turned over by themselves, so there is no relaxed parallel state to compare with. The list leaves out further states, from −17.8 up.", "By our own fit to the orders' energies, the couplings compete. So a non-collinear order, which this search leaves out, may be lower.", "In its magnetic order, a distortion strains the crystal by up to 1.4% and shifts atoms by up to 0.09 Å, which is averaged out in the structure that is given."]}}